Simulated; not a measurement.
{"film": "amorphous Ga–Zn oxide (Ga:Zn = 2:1)", "defect": "one H in an oxygen vacancy", "method": "Plane-wave PAW DFT in VASP 6.6.1, with the potentials In_d, Ga_d_GW, Zn, O and H, at 450 eV, in a periodic amorphous cell of about 72 metal atoms, made self-consistent at the one k-point (¼, ¼, ¼). Each run begins with a rough one in PBEsol, which in a charged cell gives a BRMIX warning, as it starts from neutral atoms. Every run is a single point at a structure that r²SCAN relaxed in our DFT code, in a cell that a learned potential had quenched. A defect's structure is a minimum from a search about one site. It needn't be the lowest there, nor its charge the stable one. The cell has one defect for about 100 O, and a uniform background cancels any charge. Its O are matched to the perfect film's by the least movement, which also names any vacant site, and a distance from the defect is from the nearest of that site and its H. r²SCAN and LAK are meta-GGAs, and HSE06 is a screened hybrid. A shift is a core electron's binding energy, as XPS sees it, less its element's mean in the perfect cell. An initial-state shift has no hole, and is that of the depth of r²SCAN's 1s level, for the metals too. A shift with the hole comes from the cost in total energy of taking an electron from one atom's O 1s, In 3d, Ga 2p or Zn 2p shell and out of the cell, while the valence electrons relax, without spin, and the atoms and the other core electrons are held. That cost less the 1s level's depth is set against its mean over eight O, or two atoms of that metal, drawn at random from the perfect cell, and the difference is added to the initial-state shift. A defect's cell is aligned with the perfect one on the levels of the half of the atoms that lie furthest from the defect. The atoms described are any hydroxyl's O, the nearest metal to any H on metal and, where electrons are trapped, the nearby metal or pair of metals whose spheres gain most s electrons in r²SCAN. Beside an H, those must also match the metals that hold the electrons in our DFT code. If that leaves no O or no metal, the most changed one is added, which is that within 4 Å whose 1s level the defect moves most, up or down. In, Ga and Zn count as bonded to O within 2.65, 2.35 and 2.5 Å, and to H within 2.45, 2.2 and 2.25, and H to O within 1.3.", "film's_making": "The film is modelled by 8 cubic, periodic and stoichiometric cells of 168 atoms, with no surface and no hydrogen of their own. A learned potential cooled each from a melt, at 10 K/ps from 1,900 to 700 K, at no pressure. r²SCAN relaxed the cells to zero pressure, though a cube keeps a shear stress of about 1 GPa, and aged them: it put a vacancy (neutral, and +2) or a proton at each O, or a hydride beside each metal atom, relaxed, undid that and relaxed again, and kept any form that was over 0.04 eV lower with no O–O or metal–metal bond. A wider search can still find lower ones. A sputtered or ALD film isn't made so, and its structure may differ.", "known_errors": "An initial-state shift can have the wrong sign beside a defect: in our first 450 or so defects, r²SCAN's hole added 0.4 to 1.0 eV at a hydroxyl, and took 0.3 to 1.0 eV from a metal with trapped electrons, 0.2 ± 0.1 from a hydride's metal and 0.1 ± 0.2 from an O beside a vacancy. Beside a charged defect that was alone, with no free carriers, the shifts would be roughly 0.2 eV higher for each positive charge and lower for each negative one, which can be 100% of them, and that isn't added. The few drawn atoms leave the zero of the shifts with a hole unsure by about 0.04 eV, or 8% of a shift of 0.5 eV. In five defects' cells, a cutoff of 600 eV or four k-points moved r²SCAN's shifts by at most 0.01 eV, or 2% of their mean size. Between gases, such shifts were within about 5% of those of PySCF with all electrons, though each metal had only two or three gases. No larger cell was tried, and no second code has repeated a film.", "lab_check": "Against hydroxyls' measured O 1s shifts in eight crystalline hydroxides and oxyhydroxides, r²SCAN's were 14% (0.16 eV) off on average, mostly too small, which passes our bar of 25%. LAK's and HSE06's were 12% off. In amorphous InGaZnO₄, ZnGa₂O₄ and ZnAl₂O₄, seven separations of O 1s from a metal's line, less the same in that metal's own oxide, were 92% (0.23 eV) off in r²SCAN, which misses that bar, though the sources themselves scatter by 0.1 to 0.3 eV. The shifts of metal–metal bonds in GaSe and InSe had the right sign and were 33% too small, but are too few for a test. No shift at a vacancy or a hydride was checked.", "series": "XPS shifts: single H atoms in oxygen vacancies in amorphous Ga–Zn oxide (Ga:Zn = 2:1)", "cell": {"name": "cell 6, site 79", "atoms_with_no_defect": "Ga48 Zn24 O96", "side_Å": 12.84, "film's_density_g/cm³": 5.08}, "charge": "+1", "hydrogen_is": "H on metal", "metals_about_the_vacant_site_in_the_perfect_film": "Ga3", "atoms_within_4_Å_of_the_defect_or_described_below,_by_their_numbers_in_this_cell,_xyz_in_Å": "the vacant site: -0.30 0.33 0.44; H 167: 0.00 0.00 0.00; Ga 24: 0.03 1.70 -0.32; Ga 40: 1.51 -0.72 -0.10; O 101: -0.28 2.69 1.16; O 128: 0.20 -0.39 2.78; O 157: 1.82 1.89 -0.60; Ga 35: -1.60 -0.21 2.76; O 120: -1.86 -1.70 -1.39; O 79: -0.89 2.06 -1.83; O 136: -3.09 0.98 -0.03; O 121: 2.59 -0.40 1.30; O 105: 2.25 -0.44 -1.84; O 90: 1.52 -2.50 -0.54; O 135: -2.54 -1.35 1.71; Zn 49: -3.17 -1.06 -0.13; Ga 20: 1.44 0.86 3.40; O 160: -1.95 1.53 3.33; Ga 8: -2.72 2.00 -1.56; Ga 32: 2.45 1.35 -2.26; Zn 68: -1.96 -0.71 -3.03; Ga 38: -1.51 3.27 2.62; O 154: -0.39 0.06 -3.85; Ga 42: 2.53 -2.31 -2.05", "about_this_form": ["A wider search in r²SCAN has since found a lower form at this site and charge."], "atoms": [{"line": "O 1s of atom 154", "is": "the most changed O within 4 Å", "neighbours_(and_how_many_O_each_metal_has)": "Ga at 1.86 Å (5 O), Ga at 1.87 Å (5 O), Zn at 1.93 Å (4 O)", "from_the_defect_Å": 3.87, "in_the_perfect_film": "Ga at 1.87 Å (4 O), Ga at 1.88 Å (4 O), Zn at 1.96 Å (4 O)", "moved_from_there_Å": 0.12, "initial-state_shift_in_r²SCAN_eV": -0.17, "of_which_the_change_from_the_perfect_film_eV": -0.44, "shift_with_the_hole_eV": {"r²SCAN": -0.17, "LAK": -0.17, "HSE06": -0.19}}, {"line": "Ga 2p of atom 40", "is": "the nearest metal to an H on metal", "neighbours": "O at 1.80, 1.83 and 1.91 Å; H at 1.68 Å; nearest metal Ga at 2.71 Å", "from_the_defect_Å": 1.68, "in_the_perfect_film": "O at 1.83, 1.85, 1.90 and 1.93 Å; nearest metal Ga at 2.77 Å", "moved_from_there_Å": 0.3, "initial-state_shift_in_r²SCAN_eV": 0.54, "of_which_the_change_from_the_perfect_film_eV": 0.12, "shift_with_the_hole_eV": {"r²SCAN": 0.36, "LAK": 0.35, "HSE06": 0.38}}], "other_atoms_within_4_Å": {"columns": "the atom (and its neighbours), its distance from the defect in Å, its initial-state shift in r²SCAN, and the change in that from the perfect film, in eV", "rows": ["Ga 24 (3 O and 1 H, was 4 O) 1.60 0.54 0.27", "O 101 (Ga3) 2.47 0.41 -0.33", "O 128 (Ga2Zn) 2.50 0.10 0.27", "O 157 (Ga2Zn) 2.69 0.06 -0.04", "Ga 35 (4 O) 2.71 0.55 0.25", "O 120 (GaZn2) 2.88 -0.55 -0.12", "O 79 (Ga3, was Ga2Zn) 2.90 0.19 -0.11", "O 136 (Ga2Zn) 2.90 0.12 0.01", "O 121 (Ga2Zn) 2.92 0.03 -0.07", "O 105 (Ga3) 2.94 0.30 -0.07", "O 90 (Ga2Zn) 2.98 -0.07 0.07", "O 135 (Ga2Zn) 3.07 0.13 0.02", "Zn 49 (4 O) 3.24 -0.29 -0.05", "Ga 20 (4 O) 3.47 0.32 0.18", "O 160 (Ga3) 3.53 0.31 -0.11", "Ga 8 (4 O) 3.56 -0.07 -0.03", "Ga 32 (4 O) 3.60 0.04 -0.11", "Zn 68 (4 O) 3.68 -0.48 -0.27", "Ga 38 (5 O, was 4 O) 3.86 0.04 -0.29", "Ga 42 (4 O) 3.99 0.09 -0.10"]}, "initial-state_shifts_in_r²SCAN_of_the_cell's_95_O": {"mean_change_from_the_perfect_film_of_the_12_within_4_Å_eV": -0.08, "greatest_eV": {"here": 0.71, "at_the_same_sites_in_the_perfect_film": 0.83}, "number_over_+0.8_eV": {"here": 0, "at_the_same_sites_in_the_perfect_film": 1}}, "rough_addition_to_the_shifts_beside_the_defect_if_it_were_alone,_with_no_background_or_free_carriers,_as_a_point_charge_in_the_film's_calculated_static_permittivity_eV": 0.25, "mean_seconds_for_one_hole_on_16_vCPUs,_with_the_last_two_starting_from_r²SCAN's_orbitals": {"the start in PBEsol": 272, "r²SCAN": 400, "LAK": 404, "HSE06": 3150}, "run_times": ["r²SCAN ground state, with core levels and field gradients, in VASP, 2 runs (168 atoms): 411 to 497 s each on 16 vCPUs (AMD EPYC, Intel Xeon).", "single points with a core hole in r²SCAN, then LAK, then HSE06, in VASP, 2 runs (168 atoms): 3,611 to 4,848 s each on 16 vCPUs (AMD EPYC, Intel Xeon).", "LAK ground state, with core levels and field gradients, in VASP (168 atoms): 635 s on 16 vCPUs (AMD EPYC).", "HSE06 ground state, with core levels and field gradients, in VASP (168 atoms): 3,608 s on 16 vCPUs (AMD EPYC)."]}